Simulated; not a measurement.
{"formula": "NaMn3Br8", "space_group": "C2/m", "property": "one free layer's structure and bands, and the energy to peel it off the crystal", "method": {"name": "r²SCAN+U+rVV10 (U = 1.7 eV on Mn)", "program": "dft", "known_error": "Layers with moments or a Hubbard U are all but untested against measurement, and in our tests of r²SCAN+rVV10 on others its exfoliation energies lay within the wide scatter of measurements for three crystals and 35% under the one measurement for a fourth, and of gapless layers only graphene has been compared, whose work function it put 0.3 eV too low."}, "notes": ["The layer's gap and levels depend on the Hubbard U, and on the program: in our tests on three such layers, two programs' gaps differed by 0.03 to 0.5 eV.", "The layer's values leave out spin–orbit coupling.", "The free layer keeps the order of spins that it has within the crystal, and no other was tried.", "The shortest contact between the crystal's layers is Br–Br.", "The layer was relaxed with about 14 Å of vacuum between its images, keeping its symmetry, and wasn't tested for distortions or unstable vibrations. Its cell is converged to about 0.3% by its stress, with any steps made between relaxations in fixed cells.", "The space group and the ground state are the bulk crystal's, as are the sizes of the errors in the later notes, though their warnings about the method hold for the layer too.", "The remaining notes are on the crystal's structure and ground state.", "r²SCAN+U+rVV10 can choose the wrong magnetic order, or give one to a crystal that really has none."], "caution": "The crystal's structure or ground state is in some doubt; see the notes after the results.", "values": {"exfoliation_energy_meV_per_Å2": 12.6, "exfoliation_energy_meV_per_atom": 55, "layer_band_gap_eV": 0.0, "layer_states_at_fermi_level_per_eV_per_atom": 0.46, "layer_gap_of_one_spin_eV": 3.92, "layer_work_function_eV": 6.88, "layer_magnetic_order": "ferromagnetic", "layer_net_moment_μB_per_formula_unit": 14.0, "layer_thickness_between_outermost_nuclei_Å": 3.13, "layer_strain_when_freed_percent": {"least": -0.2, "greatest": 0.0}, "layer_spacing_in_the_crystal_Å": 6.15, "shortest_contact_between_layers_Å": 3.74}, "structure": {"free_layer": {"layer_group_in_its_standard_setting": "c2/m11", "cell": {"a": 7.717, "b": 7.819, "gamma": 119.57}, "columns": ["element", "x", "y", "height_Å", "moment_within_its_sphere_μB"], "atoms": [["Na", 0.0, 0.0, 0.0, 0.0], ["Mn", 0.0, 0.5, 0.0, 4.5], ["Mn", 0.5, 0.0, 0.0, 4.22], ["Mn", 0.5, 0.5, 0.0, 4.5], ["Br", 0.3276, 0.6553, -1.563, 0.04], ["Br", 0.8227, 0.6455, -1.501, 0.0], ["Br", 0.3547, 0.1626, -1.489, -0.04], ["Br", 0.8079, 0.1626, -1.489, -0.04], ["Br", 0.1921, 0.8374, 1.489, -0.04], ["Br", 0.6453, 0.8374, 1.489, -0.04], ["Br", 0.1773, 0.3545, 1.501, 0.0], ["Br", 0.6724, 0.3447, 1.563, 0.04]], "relaxed_in": "r²SCAN+U+rVV10 (U = 1.7 eV on Mn)"}, "bulk_crystal": {"cell": {"a": 13.6, "b": 7.735, "c": 7.449, "beta": 124.29}, "sites": [["Na", "2a", 0, 0, 0], ["Mn", "2b", 0, 0.5, 0], ["Mn", "4e", 0.25, 0.25, 0], ["Br", "4i", 0.2519, 0, 0.2417], ["Br", "4i", 0.249, 0, 0.7463], ["Br", "8j", 0.0072, 0.2724, 0.758]], "relaxed_in": "r²SCAN+U+rVV10 (U = 1.7 eV on Mn)", "starting_structure": "a calculated one from the Alexandria database"}}, "ground_state": {"method": "r²SCAN+U+rVV10", "program": "dft", "energy_above_hull_meV_per_atom": 41, "magnetic_order": "ferromagnetic"}, "notes_on_the_results": {"notes": ["The layer is a half-metal, whose Fermi level lies in the gap of one spin.", "Its electrons with a Hubbard U keep the orbitals that they fill in the crystal.", "The remaining notes are on the crystal's structure and ground state.", "The ground state's Fermi level lies about 0.4 eV below a gap of about 2.8 eV, with 1 hole between them for every 12 atoms.", "The crystal comes out as a metal with its U, which suits insulators: a U favours moments, and an order of charges or orbitals that would open a gap can be missed."]}, "run_times": {"this_property": ["r²SCAN+U+rVV10 single point, 9 runs (12 atoms, spin-polarised): from 26 s (49 k-points, cell with vacuum) to 73 s (539 k-points) on 16 vCPUs (AMD EPYC), summing to 6.8 min.", "r²SCAN+U+rVV10 relaxation in a fixed cell, 4 runs (12 atoms, 49 k-points, spin-polarised, cell with vacuum, 4 steps): 52 to 69 s each on 16 vCPUs, summing to 4.0 min.", "r²SCAN+U+rVV10 single point with band energies, 2 runs (12 atoms, 49 k-points, spin-polarised, cell with vacuum): 54 s (bands at 21 k-points) and 2.1 min (bands at 104 k-points) on 16 vCPUs.", "Together these used 3.7 vCPU-hours."]}}